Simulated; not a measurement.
{"fragment": "MoOBr4", "formula": "MoOBr4", "face": "β-Mo₂N(001)", "about": "Part of a network of reactions for the thermal atomic layer deposition of Mo2N on itself. The slab was cut from the crystal at rev-vdW-DF2's lattice (a = 4.244, c = 7.987 Å), and is 10.3 Å thick, with its lowest 67% of atoms held and Mo and N outermost. In rev-vdW-DF2 it had the lowest surface energy of 12 endings with the film's own formula, of 8 low-index faces that aren't polar, each in its smallest cell. In rev-vdW-DF2's tests of this slab with Cl, CO and an adatom, a finer k-mesh than the energies' moved an energy of adsorption by up to 0.03 eV (1.3%), a wider cell (where the site was the same) by 0.01 eV (0.4%), and more held layers by 0.01 eV (0.6%), where the percentages are of those energies' mean size. In rev-vdW-DF2 3.5% of the bulk crystal's phonon modes are imaginary, down to 125i cm⁻¹, so it may distort, though this slab didn't. By that functional's static energies this ending would take up more N wherever the film is stable, so a lone fragment here binds to a face that would probably be partly covered. Vibrations are taken on a rigid slab, so by the reduced mass the stretch of a bond to one of its N, other than H's, can be a quarter or more too low. The film is taken to be this form of the crystal, though it may grow in another, or be amorphous.", "method": "Plane-wave PAW DFT. rev-vdW-DF2 made the structures and vibrations, from starts that learned potentials proposed, and r²SCAN+rVV10, optB88-vdW and RPBE are single points on those structures. optB88-vdW is close kin to rev-vdW-DF2, so their agreement shows little, and RPBE has no dispersion, so it binds large fragments too weakly. A star marks what is adsorbed. Each fragment is alone in its cell on a clean face, where a film that grows is crowded and rough. Energies are electronic, with no zero-point energy unless they say so. The slab is Mo72N36, with its lowest 72 atoms held, in a cell of 1.08 nm² by 27.5 Å, with a dipole correction. Its k-mesh is 2×2 shifted for structures and 3×3 shifted for energies, which are extrapolated from a Gaussian smearing of 0.2 eV. Each energy had a search for lower electronic states. rev-vdW-DF2's also tested for a magnet, and the other methods have spin only where it found one. Free molecules and solids were relaxed in rev-vdW-DF2 too, in cells and meshes of their own, and each method has one cutoff for them and the slab. Atoms count as bonded within 1.22 times the sum of their covalent radii plus 0.1 Å, and hollows of different stacking aren't told apart. Wavenumbers are with the slab held still, so by the reduced mass the stretch of a bond to one of its atoms is too low, by up to about half where that atom is much the lighter.", "search": "The learned potential PET-MAD relaxed 112 starts, which were made by docking it at random sites. It then tried 96 changes to the lowest. Another learned potential relaxed 144 more starts. DFT relaxed 3 of the proposed structures.", "known_errors": ["Against 9 binding energies of H, O and small molecules on Ru, Rh and Ir, derived from measurements, the mean absolute error was 0.33 eV (29% of the mean size) in rev-vdW-DF2, 0.49 (43%) in r²SCAN+rVV10, 0.33 (29%) in optB88-vdW and 0.29 (25%) in RPBE. In rev-vdW-DF2, all of them were too strong. RPBE's error is mostly that of NH₃ and two alkanes, which it binds too weakly or not at all. In rev-vdW-DF2, 7 differences between them of over 0.2 eV (0.61 on average) were 25% off, and 100% had the right sign. So rev-vdW-DF2 missed our pass mark (0.2 eV and 25%, with differences under 50% off and 85% right in sign). Trends between faces are barely tested. No measured case had a halogen, a precursor or a large ligand, or was on Mo or a compound.", "In all 26 whole reactions that were checked against tabulated enthalpies (of metal halides, carbonyls and RuO₄), all four methods put the way from the gaseous precursor to the film too far uphill, by a mean 1.6 to 1.9 eV a molecule (47% to 57% of the mean size). Their spread doesn't show this error, and how it's shared among the steps is unknown.", "A random 75 early fragments were searched again, about three times as hard and from another seed. In rev-vdW-DF2 that found a state over 0.1 eV lower (3% of a mean formation energy) in 6 of them, by at most 0.8 eV. The larger ones among them had had about 50 to 65 starts on PET-MAD, where later ones have 112."], "first_starts_that_became_something_else_on_PET-MAD": {"MoOBr3* + Br*": 51, "MoOBr2* + 2 Br*": 32, "MoOBr* + 3 Br*": 9}, "adsorption_energy_eV": {"reaction": "MoOBr4(g) → MoOBr4*", "rev-vdW-DF2": -6.46, "r²SCAN+rVV10": -7.17, "optB88-vdW": -6.47, "RPBE": -4.39, "range": "2.78 eV, 45% of their mean size (0.71 eV without RPBE)", "signs": "agree"}, "formation_energy_eV": {"reaction": "Mo(solid) + 4 HBr(g) + H2O(g) → MoOBr4* + 3 H2(g)", "rev-vdW-DF2": -7.5, "r²SCAN+rVV10": -8.13, "optB88-vdW": -7.89, "RPBE": -5.34, "range": "2.79 eV, 39% of their mean size (0.63 eV without RPBE)", "signs": "agree"}, "desorption": {"about": "Whole, by detailed balance with an ideal gas, assuming that every collision sticks with no barrier, on 15 sites a nm². It may react sooner. The adsorbate's atoms vibrate harmonically on a rigid slab, with imaginary modes and those under 50 cm⁻¹ raised to that, which understates the entropy of what is loosely bound.", "°C": [200, 300, 400], "rev-vdW-DF2_zero_point_change_on_adsorbing_eV": 0.02, "free_energy_of_adsorption_at_10_Pa_eV": {"rev-vdW-DF2": [-5.01, -4.72, -4.43], "r²SCAN+rVV10": [-5.72, -5.43, -5.15], "optB88-vdW": [-5.02, -4.73, -4.45], "RPBE": [-2.93, -2.64, -2.36]}, "log10_rate_constant_per_s": {"rev-vdW-DF2": [-49.8, -37.9, -29.7], "r²SCAN+rVV10": [-57.4, -44.2, -35.0], "optB88-vdW": [-49.9, -38.1, -29.8], "RPBE": [-27.7, -19.7, -14.1], "range": [29.7, 24.5, 20.9], "range_without_RPBE": [7.6, 6.3, 5.3]}}, "in_rev-vdW-DF2": {"bonded": "Mo to 4 Mo; Br to 1 Mo (×3); O to 1 Mo", "bonds_to_the_slab_Å": {"Mo1–Mo(s)": [2.88, 2.94, 2.95, 3.1], "Br2–Mo(s)": [2.57], "Br3–Mo(s)": [2.57], "Br5–Mo(s)": [2.57], "O6–Mo(s)": [2.0]}, "own_bonds_Å": {"Mo1–Br2": 2.77, "Mo1–Br3": 2.62, "Mo1–Br4": 2.56, "Mo1–Br5": 2.62, "Mo1–O6": 1.82}, "bader_charge_e": -1.38, "bader_charges_e": {"Mo1": 1.31, "Br2": -0.49, "Br3": -0.43, "Br4": -0.46, "Br5": -0.43, "O6": -0.89}, "work_function_eV": {"clean": 4.15, "with_it": 5.44}, "d_band_centre_of_the_bonded_atoms_when_clean_eV": -0.3, "largest_move_of_a_slab_atom_Å": 0.13, "wavenumbers_cm-1": "38 41 62 67 86 98 102 102 128 148 159 173 180 211 236 265 449 663", "poses_and_their_eV_above_it_on_the_structures_mesh": [["Mo to 4 Mo; Br to 1 Mo (×3); O to 1 Mo", 0.0], ["Mo to 4 Mo; Br to 1 Mo (×3); O to 1 Mo", 0.21], ["Mo to 4 Mo and 1 N; Br to 2 Mo (×2); Br to 1 Mo; O to 2 Mo", 0.49]], "structure_Å": "Mo1 0.00 0.00 1.90; Br2 1.95 1.94 2.27; Br3 -1.72 1.94 2.30; Br4 -0.09 -0.09 4.45; Br5 1.93 -1.72 2.30; O6 -1.29 -1.27 1.74; Mo(s) 1.59 1.58 -0.26; Mo(s) -1.36 -1.35 -0.26; Mo(s) 1.55 -1.34 -0.21; Mo(s) -1.34 1.56 -0.21"}, "run_times": ["a search for a fragment's poses with the learned potential PET-MAD (114 atoms): 1,382 s on 16 vCPUs (AMD EPYC).", "relaxations with a learned potential, and not DFT (114 atoms): 17 s on one shared H100.", "rev-vdW-DF2 relaxation of a slab, 4 runs (108 to 114 atoms): 56 to 693 s each on 16 vCPUs (AMD EPYC, Intel Xeon).", "rev-vdW-DF2 single point on a slab, with a search for lower electronic states, 3 runs (108 to 114 atoms): 31 to 1,487 s each on 16 vCPUs (AMD EPYC, Intel Xeon).", "r²SCAN+rVV10 single point on a slab, with a search for lower electronic states, 2 runs (108 to 114 atoms): 227 to 910 s each on 16 vCPUs (AMD EPYC, Intel Xeon).", "optB88-vdW single point on a slab, with a search for lower electronic states, 2 runs (108 to 114 atoms): 95 to 100 s each on 16 vCPUs (AMD EPYC, Intel Xeon).", "RPBE single point on a slab, with a search for lower electronic states, 2 runs (108 to 114 atoms): 93 to 122 s each on 16 vCPUs (Intel Xeon).", "rev-vdW-DF2 force constants of an adsorbate by finite differences in the DFT code (114 atoms): 1,841 s on 16 vCPUs (Intel Xeon)."]}